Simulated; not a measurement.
{"formula": "Pt5Cu6", "space_group": "P1", "property": "plasma frequency and Fermi velocity", "method": {"name": "r²SCAN", "program": "The DFT code and BoltzTraP2 26.3.1", "known_error": "In our tests on 28 metals, its plasma frequencies missed the measured ones by 13% in the median and were mostly too high, most of all in the magnets Fe and FeSn, at 1.7 and 2.6 times the measured."}, "notes": ["BoltzTraP2 interpolated the bands from 5854 irreducible k-points. The sums over the Fermi surface are at 300 K, without spin–orbit coupling. The plasma frequency is Drude's, unscreened. All electrons are taken to have one mean free path λ, which isn't calculated. Correlations that make electrons heavier are left out."], "structure": {"cell": {"a": 4.574, "b": 5.981, "c": 6.02, "alpha": 107.78, "beta": 105.02, "gamma": 97.76}, "sites": [["Pt", "1a", 0, 0, 0], ["Pt", "1a", 0.0846, 0.8249, 0.3728], ["Pt", "1a", 0.2822, 0.4745, 0.0945], ["Pt", "1a", 0.379, 0.2951, 0.4688], ["Pt", "1a", 0.4662, 0.1043, 0.8255], ["Cu", "1a", 0.1835, 0.6458, 0.7309], ["Cu", "1a", 0.5517, 0.9223, 0.19], ["Cu", "1a", 0.641, 0.7377, 0.5524], ["Cu", "1a", 0.7334, 0.5591, 0.9137], ["Cu", "1a", 0.8271, 0.3758, 0.2829], ["Cu", "1a", 0.9155, 0.197, 0.6428]], "relaxed_in": "r²SCAN", "starting_structure": "a calculated one from the Alexandria database"}, "values": {"plasma_frequency_eV": 3.77, "rms_fermi_velocity_1e5_m_per_s": 3.58, "resistivity_times_mean_free_path_1e-16_ohm_m2": 13.9, "lowest_plasma_frequency_eV": 3.2, "highest_plasma_frequency_eV": 4.14, "resistivity_times_mean_free_path_along_best_axis_1e-16_ohm_m2": 11.2, "resistivity_times_mean_free_path_along_worst_axis_1e-16_ohm_m2": 19.2}, "ground_state": {"method": "r²SCAN", "program": "dft", "energy_above_hull_meV_per_atom": 45, "magnetic_order": "none"}, "notes_on_the_results": {"notes": ["The plasma frequency is 4.14 eV at 12° from [101], 3.91 at 16° from [110] and 3.20 at 17° from [1−1−1], with a root mean square of 3.77. On their own k-mesh, these sums have 0.57 states per eV and atom at the Fermi level.", "The resistivity times λ is 11.2 × 10⁻¹⁶ Ω m² at 14° from [101], 13.4 at 14° from [110] and 19.2 at 15° from [1−1−1], with a harmonic mean of 13.9."]}, "run_times": {"this_property": ["r²SCAN single point with band energies, 16 runs (11 atoms, 336 k-points): from 38 s (bands at 282 k-points) to 3.8 min (bands at 650 k-points) on 16 vCPUs, summing to 19 min.", "BoltzTraP2, band interpolation and Boltzmann transport, 3 runs (11 atoms, 7 bands): from 11 s (282 irreducible k-points) to 23 s (1,951 irreducible k-points) on 4 vCPUs (AMD EPYC), summing to 48 s.", "BoltzTraP2, band interpolation and Boltzmann transport (11 atoms, 7 bands, 5,854 irreducible k-points): 70 s on 32 vCPUs (AMD EPYC).", "Together these used 5.8 vCPU-hours."]}}